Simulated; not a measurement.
{"formula": "Sr2CaO3", "space_group": "P-3m1", "property": "point defect", "of": {"defect": "interstitial H"}, "method": {"name": "r²SCAN supercell at one k-point, searched from several starting structures in PBEsol, corrected for its size, and set against HSE06's band edges", "program": "VASP 6.6.1, with our DFT code for the band edges and the permittivity, and pydefect 0.10.1 for the correction", "known_error": "Hydrogen's levels were 0.07 eV from measured ones on average in eight semiconductors, though in wide gaps it came out deep where a shallow state is also seen; formation energies were 0.5 eV off for Schottky and Frenkel pairs, nearly all in halides, and a like calculation of neutral oxygen vacancies was 0.8 eV off."}, "notes": ["Charges from +1 to −1 were calculated, in a supercell of 54 atoms whose images lie 10.7 Å apart. There, at one mean-value k-point, away from Γ, VASP relaxed twelve defect structures with PBEsol, and then, with r²SCAN, the best at each charge that the defect held. A relaxation stops, often at its first step in the second functional, once it is predicted to gain under 4 meV more in the first or 8 meV in the second, and that gain is counted. One that runs out of steps may have up to 50 meV left. The size correction (after Kumagai and Oba) uses a static permittivity of 16.2 to 16.4 by axis.", "Only its likeliest places were calculated, so a lower one may have been missed. Only the nearest neighbours are listed, so longer bonds may be left out. HSE06 often makes so wide a gap too narrow, by a few tenths of an eV or, in the widest, by over 2 eV, so levels may lie further from one edge or both than is given, and one just inside the true gap may be missed. The edges' error also passes into the formation energies of charged states, and of those with a shallow or localised carrier.", "The remaining notes are on the crystal's structure and ground state.", "The gap in r²SCAN is typically 20 to 30% too narrow, by our tests."], "caution": "Some of these results are doubtful; see the notes after them.", "values": {"host_band_gap_eV": 4.87, "stable_charges": [1, -1], "transition_levels": [{"charges": "+1/-1", "above_valence_band_eV": 3.47, "below_conduction_band_eV": 1.4}], "formation_energy_with_fermi_level_at_valence_band_top_eV": {"+1": -1.44, "-1": 5.51}, "formation_energy_with_fermi_level_in_mid_gap_eV": 1.0, "growth_for_these_energies": {"favours_the_defect": "most", "chemical_potentials_from_elements_at_0_K_eV": {"H": -0.71}, "in_equilibrium_with": ["H₂ gas at 1000 K and 1 bar"]}}, "structure": {"cell": {"a": 3.561, "c": 8.746}, "sites": [["Sr", "2d", "1/3", "2/3", 0.327], ["Ca", "1a", 0, 0, 0], ["O", "1b", 0, 0, 0.5], ["O", "2d", "1/3", "2/3", 0.8459]], "relaxed_in": "r²SCAN", "starting_structure": "a calculated one from the Open Quantum Materials Database"}, "ground_state": {"method": "r²SCAN", "program": "our DFT code", "energy_above_hull_meV_per_atom": 25, "magnetic_order": "none"}, "notes_on_the_results": {"notes": ["Aligned by the mean electrostatic potential, HSE06's valence-band top lies 0.74 eV below r²SCAN's, and its conduction-band bottom 0.32 eV above r²SCAN's, whose gap is 3.81 eV with the supercell's settings. Unless it is said below, a deep level stays put while those edges move, so its depth changes by that edge's shift.", "The level (+1/−1) takes more than one electron at once (negative U), and there the charge 0 lies 0.71 eV higher with its electron self-trapped (and its self-interaction taken out).", "At a charge of +1, it has 1 O at 0.96 Å. At a charge of −1, it has 1 Ca at 2.05 Å, 3 Sr at 2.16 Å and 4 O at 2.42 to 2.49 Å.", "These further numbers aren't settled. The distortion that traps the electron costs 2.76 eV, so that its light would peak at 1.42 eV.", "With the Fermi level at the valence-band top, the formation energy is 2.75 eV at a charge of 0. By these runs that charge is never stable.", "H₂ is taken as no richer than at 1000 K and 1 bar, and all else is at 0 K. Steam and hydrogen's other gaseous compounds are counted only as solids at 0 K, so in a crystal that hydrogen reduces easily the true formation energy is higher. With the Fermi level less than 1.44 eV above the valence-band top its energy is below zero, so it would form until it had pushed the Fermi level back."]}, "run_times": {"this_property": ["Our DFT code, r²SCAN single point (6 atoms, 144 k-points): 5 s on 4 vCPUs (AMD EPYC).", "Our DFT code, HSE06 single point with band energies (6 atoms, 81 k-points, bands at 1 k-point): 13 s on 16 vCPUs (AMD EPYC).", "Our DFT code, r²SCAN single point with band energies (6 atoms, 243 k-points, bands at 4 k-points): 5 s on 4 vCPUs (AMD EPYC).", "Our DFT code, r²SCAN DFPT Γ-point phonons, permittivity and Born charges with their ground state (6 atoms, 144 k-points, further k-points of its own for the field's response): 26 s on 4 vCPUs (AMD EPYC).", "pydefect, finite-size charge corrections, 15 runs: 2 to 3 s each on 4 vCPUs (AMD EPYC), summing to 35 s.", "Its runs, timed or not, include those on the perfect crystal, and any on an element, but not those behind its hull of competing phases."]}}